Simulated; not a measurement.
{"formula": "Sr6RhGa2", "space_group": "P-62m", "property": "orbital make-up of the electronic states", "method": {"name": "r²SCAN, with Löwdin's projections of the states", "program": "our DFT code", "known_error": "In our tests on 61 crystals, our DFT code and VASP agreed within 0.05 eV on a centre and 1 point on a share nine times in ten, but another choice of orbitals often changes a share by 10 to 60% of itself, and typically moves a centre by 0.1 eV, or by 0.3 for an early metal's d and 0.7 for a metal's p."}, "notes": ["Our DFT code projects the states on free atoms' orbitals, made orthogonal by Löwdin's method, and our own script averages over energy, so counts and shares are approximate.", "A shell's centre is the mean energy of the middle 80% of its filled states, over all its element's atoms, and its marks are the means around their 10% and 90% points. Its count includes its share of the bonds, so a formally empty shell has one too.", "Energies are from the Fermi level, and states are counted down to −12 eV, or −17 for Ga 4s and Ga 4p. A shell may have gaps between its marks, so its centre is a mean and needn't be a level. Weight in a distant band can pull a mark far out, and the centre too.", "Densities of states are of both spins, and are converged to about 5%, except beside narrow peaks and in dips. Those at the Fermi level are averaged over about 0.1 eV, so beside a steep edge they take in its tail.", "The rest of the states lies in shells that aren't named, such as most elements' outer s, or in no orbital, as between the atoms. Most metals' empty p shells aren't projected on, so their neighbours' counts and shares take in part of that weight.", "The empty d shell of Sr is projected on for the shares, and not for the counts.", "The d shell of Sr is wide enough to take in part of the neighbours' states, so its weight at the Fermi level can be too high."], "structure": {"cell": {"a": 8.94, "c": 4.44}, "sites": [["Sr", "3f", 0.414, 0, 0], ["Sr", "3g", 0.7589, 0, 0.5], ["Rh", "1a", 0, 0, 0], ["Ga", "2d", "1/3", "2/3", 0.5]], "relaxed_in": "r²SCAN", "starting_structure": "a calculated one from the Alexandria database"}, "values": {"filled_shells": {"Rh 4d": {"electrons_per_atom": 9.1, "centre_eV": -1.72, "lower_mark_eV": -2.0, "upper_mark_eV": -1.3}, "Ga 4s": {"electrons_per_atom": 1.7, "centre_eV": -5.56, "lower_mark_eV": -6.0, "upper_mark_eV": -3.6}, "Ga 4p": {"electrons_per_atom": 3.3, "centre_eV": -0.85, "lower_mark_eV": -2.0, "upper_mark_eV": -0.1}}, "states_at_the_fermi_level_per_eV_per_atom": 0.44, "mean_states_per_eV_per_atom_in_ranges_from_the_fermi_level": {"−1.5 to 0 eV": 0.74, "−0.3 to 0 eV": 0.71, "0 to 0.3 eV": 0.43, "0 to 1.5 eV": 0.97}, "shares_at_the_fermi_level_percent": {"Sr 4d": 47, "Ga 4p": 40, "Rh 4d": 2, "Ga 4s": 1, "the rest": 10}, "states_at_the_fermi_level_per_eV_per_atom_of_its_element": {"Sr 4d": 0.31, "Rh 4d": 0.062, "Ga 4s": 0.023, "Ga 4p": 0.79}}, "ground_state": {"method": "r²SCAN", "program": "our DFT code", "energy_above_hull_meV_per_atom": 85, "magnetic_order": "none"}, "notes_on_the_results": {"notes": ["Within 1.5 eV of the Fermi level the density of states, per eV and atom and averaged over about 0.1 eV, is highest (1.87) at +1.40 eV. Within 1.5 eV of the Fermi level it is lowest (0.34) at +0.10 eV."]}, "run_times": {"this_property": ["Our DFT code, r²SCAN single point with density of states, 2 runs (9 atoms, 200 k-points, 1,215-point k-mesh for the density of states): 26 to 41 s each on 16 vCPUs (AMD EPYC).", "Of these, the runs added for the analysis of the shells (methods run: r²SCAN) used 6.9 vCPU-minutes.", "Of these, the runs added for the analysis of the Fermi level (methods run: r²SCAN) used 11 vCPU-minutes.", "A calculation may also rest on runs that weren't added for it."]}}